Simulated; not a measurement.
{"formula": "Y2Pt4GaAl", "space_group": "P-3m1", "property": "Bader charges", "method": {"name": "r²SCAN, with Bader's analysis of the density", "program": "our DFT code", "known_error": "In our tests on over 100 crystals, our DFT code's and VASP's mean charges of an element differed by 0.01 e in the median, and by about 0.3 e at most, in perchlorates, where our DFT code's match a calculation with all the electrons."}, "notes": ["Sites are numbered by element in the order of the structure's list, and are given only where an element's atoms differ by 0.05 e or more.", "A Bader charge is not an oxidation state: in a salt it's usually smaller, and in an alloy it also counts how the atoms share the space.", "Our own script averages the atoms' charges, and gives any maximum of the density on a bond between two like atoms of a non-metal or metalloid to those atoms.", "Electrons between the atoms, as in an electride, count as an atom's unless the density has a maximum there.", "The values leave out spin–orbit coupling."], "values": {"mean_charges_e": {"Y": 1.83, "Pt": -1.53, "Ga": 0.58, "Al": 1.88}, "charges_of_unlike_sites_e": {"Pt1": -1.84, "Pt2": -1.21}, "mean_basin_volumes_Å3": {"Y": 14.2, "Pt": 24.8, "Ga": 14.0, "Al": 7.5}}, "structure": {"cell": {"a": 4.329, "c": 9.188}, "sites": [["Y", "2d", "1/3", "2/3", 0.2492], ["Pt", "2d", "1/3", "2/3", 0.5818], ["Pt", "2d", "1/3", "2/3", 0.9168], ["Ga", "1a", 0, 0, 0], ["Al", "1b", 0, 0, 0.5]], "relaxed_in": "r²SCAN", "starting_structure": "a calculated one from the Open Quantum Materials Database"}, "ground_state": {"method": "r²SCAN", "program": "our DFT code", "energy_above_hull_meV_per_atom": 30, "magnetic_order": "none"}, "run_times": {"this_property": ["Our DFT code, r²SCAN single point with Bader charges (8 atoms, 882 k-points): 26 s on 4 vCPUs (AMD EPYC)."]}}